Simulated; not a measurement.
{"film": "amorphous SiBCN with 8% H", "gas": "Kr", "method": "Plane-wave PAW DFT in VASP 6.6.1, at Γ, in fixed periodic cells with one neutral molecule or atom of the gas. The learned potential PET-MAD-S 1.6, with D3, proposed the sites and paths, and chose the optimiser's steps. Any structure here was then relaxed on r²SCAN+rVV10's own forces, with a cutoff of 400 eV and VASP's standard PAW datasets for most non-metals. Those settings also gave the vibrations, and leave multiple bonds such as N₂'s about 1% too long. Energies are single points at those structures, with more accurate datasets and a cutoff of 600 eV, in r²SCAN+rVV10, rev-vdW-DF2, PBE0-D3(BJ) and r²SCAN. The last lacks long-range dispersion, and any of them may prefer another site or path than the first's. Spin is assumed to be absent. Energies have no zero-point or thermal term, unless they say so.", "cells": "The film is modelled by 5 periodic cells, with no surface, which were chosen from 12 for a low energy and a wide gap. Each was built from chosen groups, with no dangling bond, by Wooten, Winer and Weaire's bond switching on our own rough springs, at a chosen 2.3 g/cm³, so its chemistry is assumed, and a deposited film has more defects. The learned potential PET-MAD-S 1.6 then relaxed each, with or without a brief anneal, and kept whichever of 20 or more local disturbances lowered it, and r²SCAN+rVV10 relaxed it to zero stress. Relaxing them broke a few bonds in four of the five, so their gaps may be those of defects. This case tried 5 of them, with their atoms relaxed again in VASP.", "check_against_measurements": "This case has no verdict of its own. r²SCAN+rVV10's medians, with zero-point energy, were compared with measurements by marks that were set beforehand. For He, Ne, H₂, O₂, Ar and N₂ in plain, melt-quenched amorphous SiO₂ they're 0.07 eV from silica glass's heats of solution on average, and five bind too strongly. That passes the mark of 0.1 eV, but is 64% of their mean size, so it shows little more than that they're small. SiO₂ of ordinary density that was built by bond switching does the same.", "known_errors": "These are in r²SCAN+rVV10, with percentages of the values' mean size. A case's cells scatter by 0.12 eV (33%) on average, as a standard deviation, so a median of five is itself rough. In cells of 22 films, nearly all of light elements, eight k-points, relaxing at the final settings, or single points in a second code (our DFT code) each moved the value by at most 0.006 eV (under 2%) on average, as did eight copies of the cell with one molecule, in the learned potential. A harder search from another seed found a site more than 0.05 eV lower in 1 of 30 cells, by 0.38 eV (57% of that one).", "film_alone": {"atoms_in_a_cell": {"Si": 28, "B": 24, "N": 54, "C": 8, "H": 10}, "density_g_per_cm3": 2.39, "median_gap_at_Γ_eV": {"r²SCAN+rVV10": 2.67, "rev-vdW-DF2": 2.27, "PBE0-D3(BJ)": 4.09, "r²SCAN": 2.69}}, "definitions": "A cell's energy of solution is that of moving one molecule or atom from the vacuum to the lowest site found in that cell, and is negative where it binds. The gas has to stay whole, with no new covalent bond, though it may bind to a metal's ion, and H₂O, NH₃, HF and H₂ to any cation. The potential relaxed it from dozens of starts in each cell, and r²SCAN+rVV10 from the lowest few of those. A real film also has rare sites that cells so small lack, which could hold the first of a gas more tightly. The gas's vibrations are harmonic, with the film held. One whose force constant is negative or under 0.05 eV/Å² is listed as soft, and is raised to that wherever it's used. The film's strain energy is that of its atoms as they stand, with the gas taken away, minus the relaxed film's. Two of the film's atoms count as bonded up to 0.33 Å beyond their covalent radii's sum, but not a metal to a metal, Si or Ge, nor two cations that only share an edge. A bond is listed as broken or made only if their distance also changes by more than 0.5 Å.", "cells_with_a_value": 5, "median_energy_of_solution_eV": {"r²SCAN+rVV10": -0.32, "rev-vdW-DF2": -0.28, "PBE0-D3(BJ)": -0.33, "r²SCAN": 0.0}, "methods_with_dispersion_agree": {"on_the_sign": true, "spread_eV": 0.05, "as_a_percent_of_r²SCAN+rVV10's": 16}, "r²SCAN+rVV10's_median_with_the_gas's_zero-point_energy_eV": -0.31, "by_cell": {"cell 1": {"energy_above_the_free_gas_eV": {"r²SCAN+rVV10": -0.29, "rev-vdW-DF2": -0.26, "PBE0-D3(BJ)": -0.29, "r²SCAN": 0.06}, "r²SCAN+rVV10": {"zero-point_energy_above_the_free_gas's_eV": 0.01, "gas's_wavenumbers_per_cm": [40, 70, 90], "nearest_contacts_Å": "Kr···H 3.17, Kr···N 3.21, Kr···N 3.29, Kr···N 3.30, Kr···B 3.36, Kr···B 3.37", "gas's_Bader_charge": 0.0, "from_its_centre_to_the_untouched_film's_nearest_atom_Å": 3.1, "film's_largest_move_Å": "B 0.76", "film's_strain_energy_eV": 0.02, "film's_bonds_changed": {"made": {"B–N": 1}}, "film's_atoms_within_4_Å_of_that_centre": "H -0.10 -1.40 2.84; N 1.99 2.46 0.57; N 0.86 -1.08 2.98; N -2.50 0.06 -2.16; B -1.85 -1.21 -2.53; B 1.93 1.03 -2.56; N 2.07 -2.15 -1.75; N -3.23 -1.28 0.13; H 0.37 -3.06 1.69; B 1.89 -1.87 2.32; N 3.03 0.85 -1.65; Si -3.51 0.13 -0.82; N 1.38 -3.05 1.55; N -3.40 1.56 0.21; Si -0.33 2.93 -2.32; N 1.35 2.37 -2.59; B -2.75 -2.53 -0.49; N -2.18 -2.50 -1.81; B 2.18 2.40 2.02; N -0.85 -1.26 -3.53; Si 3.23 2.12 -0.58; N -2.05 2.87 -1.70; B 3.13 -2.38 -0.73"}}, "cell 2": {"energy_above_the_free_gas_eV": {"r²SCAN+rVV10": -0.32, "rev-vdW-DF2": -0.28, "PBE0-D3(BJ)": -0.33, "r²SCAN": 0.0}, "r²SCAN+rVV10": {"zero-point_energy_above_the_free_gas's_eV": 0.01, "gas's_wavenumbers_per_cm": [40, 50, 90], "nearest_contacts_Å": "Kr···H 2.99, Kr···N 3.28, Kr···N 3.39, Kr···Si 3.44, Kr···N 3.48, Kr···Si 3.49", "gas's_Bader_charge": 0.0, "from_its_centre_to_the_untouched_film's_nearest_atom_Å": 2.99, "film's_largest_move_Å": "H 0.07", "film's_strain_energy_eV": 0.01, "film's_bonds_changed": "none", "film's_atoms_within_4_Å_of_that_centre": "H -0.04 -2.85 -0.93; N -0.43 0.06 -3.25; N 0.89 -0.26 3.26; Si 0.36 -3.08 1.49; N -1.62 0.67 3.01; Si -0.68 -0.79 3.33; N 2.30 0.31 -2.63; N -0.09 -3.51 -0.16; N -0.89 -2.35 2.54; N 1.43 2.99 -1.36; N -1.75 3.00 -1.02; N 2.00 -2.39 1.94; B -0.72 1.42 -3.37; N -3.07 -0.71 -2.07; Si 2.36 -0.93 2.82; H 3.67 0.12 1.15; N -1.11 3.29 1.77; Si 1.87 2.05 -2.74; N 3.38 0.35 2.10; Si -0.26 3.68 -1.53"}}, "cell 3": {"energy_above_the_free_gas_eV": {"r²SCAN+rVV10": -0.43, "rev-vdW-DF2": -0.44, "PBE0-D3(BJ)": -0.43, "r²SCAN": -0.13}, "r²SCAN+rVV10": {"zero-point_energy_above_the_free_gas's_eV": 0.01, "gas's_wavenumbers_per_cm": [20, 30, 40], "nearest_contacts_Å": "Kr···H 3.08, Kr···H 3.27, Kr···H 3.39, Kr···H 3.49, Kr···N 3.70, Kr···H 3.72", "gas's_Bader_charge": 0.0, "from_its_centre_to_the_untouched_film's_nearest_atom_Å": 3.08, "film's_largest_move_Å": "N 0.01", "film's_strain_energy_eV": 0.0, "film's_bonds_changed": "none", "film's_atoms_within_4_Å_of_that_centre": "H -0.45 2.02 -2.28; H -0.32 3.26 0.09; H -2.44 -2.35 0.23; H 0.43 0.69 3.39; N -2.64 2.28 1.21; H 0.09 -0.35 -3.70; H 1.09 -3.51 -0.68; N -2.15 -2.94 1.01; N 3.38 -0.02 1.74; N -1.09 2.80 -2.39; N 2.81 -2.53 0.72; B 3.31 -1.93 -0.51; B -2.04 -2.34 2.33; H 2.06 -3.19 0.82; N 2.52 1.58 -2.51; N -2.67 -1.14 2.71"}}, "cell 4": {"energy_above_the_free_gas_eV": {"r²SCAN+rVV10": -0.04, "rev-vdW-DF2": 0.04, "PBE0-D3(BJ)": -0.06, "r²SCAN": 0.32}, "r²SCAN+rVV10": {"zero-point_energy_above_the_free_gas's_eV": 0.02, "gas's_wavenumbers_per_cm": [50, 80, 120], "nearest_contacts_Å": "Kr···H 2.64, Kr···H 2.73, Kr···H 3.02, Kr···N 3.07, Kr···N 3.13, Kr···N 3.19", "gas's_Bader_charge": 0.0, "from_its_centre_to_the_untouched_film's_nearest_atom_Å": 2.6, "film's_largest_move_Å": "N 0.09", "film's_strain_energy_eV": 0.04, "film's_bonds_changed": "none", "film's_atoms_within_4_Å_of_that_centre": "H -1.79 -1.85 -0.58; H 0.80 1.71 1.97; H 1.26 -0.01 2.74; N 0.57 0.76 -2.92; N -0.24 2.74 -1.50; N -0.99 -1.92 2.35; Si 0.70 -2.11 2.39; B 0.71 2.11 -2.40; N 0.91 -3.01 0.97; N 1.83 -0.89 2.60; B -1.83 2.54 1.13; N -1.67 -2.86 -0.62; N 0.59 1.52 2.95; H 3.25 -0.35 -1.03; B -0.84 0.41 -3.34; Si 0.00 -3.44 -0.43; N -2.06 0.94 -2.68; N -2.25 1.69 2.16; H -0.97 -2.34 -2.54; N -0.65 3.38 1.25; B -2.03 -1.17 2.88; Si 0.30 3.72 -0.18; Si -1.08 1.39 3.31; N -2.66 2.68 -0.01; N 1.18 -3.16 -1.73; N 1.98 3.34 -0.30; B 1.01 -2.36 -2.96; Si -1.67 2.65 -2.46"}}, "cell 5": {"energy_above_the_free_gas_eV": {"r²SCAN+rVV10": -0.41, "rev-vdW-DF2": -0.41, "PBE0-D3(BJ)": -0.42, "r²SCAN": -0.16}, "r²SCAN+rVV10": {"zero-point_energy_above_the_free_gas's_eV": 0.0, "gas's_wavenumbers_per_cm": ["soft", 30, 30], "nearest_contacts_Å": "Kr···H 2.93, Kr···H 3.15, Kr···B 3.54, Kr···H 3.66, Kr···N 3.77, Kr···H 3.85", "gas's_Bader_charge": 0.0, "from_its_centre_to_the_untouched_film's_nearest_atom_Å": 2.92, "film's_largest_move_Å": "H 1.49", "film's_strain_energy_eV": -0.03, "film's_bonds_changed": "none", "film's_atoms_within_4_Å_of_that_centre": "H 0.75 2.75 0.64; H 1.48 1.91 -2.01; B -0.04 -3.52 -0.32; H 3.13 1.75 0.74; N 0.93 0.28 -3.65; H -2.18 1.54 2.77; B -0.21 -0.62 -3.80; N -1.42 -3.54 -0.75; N 1.14 3.68 0.56; N 1.05 -3.53 -1.30; N 0.27 -3.76 1.12; N 2.63 -1.75 -2.45"}}}, "notes_on_the_results": {"doubts": ["At cell 1's lowest site, the film has settled 0.04 eV below its first form, even with the gas taken out, so that energy counts from the settled film."]}, "run_times": ["r²SCAN+rVV10 relaxation and vibrations of the free gas, in VASP (1 atoms): 47 s on 16 vCPUs (AMD EPYC).", "single points in r²SCAN+rVV10, then rev-vdW-DF2, then r²SCAN, then PBE0-D3(BJ), in VASP, 17 runs (1 to 125 atoms): 177 to 1,535 s each on 16 vCPUs (AMD EPYC, Intel Xeon).", "r²SCAN+rVV10 relaxation of the film alone, in VASP, 9 runs (124 atoms): 172 to 538 s each on 16 vCPUs (AMD EPYC, Intel Xeon).", "the search for sites and paths with the learned potential PET-MAD-S 1.6, 5 runs (125 atoms): 1,016 to 3,667 s each on 16 vCPUs (AMD EPYC, Intel Xeon).", "r²SCAN+rVV10 relaxation of the gas at a site, in VASP, 12 runs (125 atoms): 149 to 717 s each on 16 vCPUs (AMD EPYC, Intel Xeon).", "r²SCAN+rVV10 search for the saddle at a top, in VASP, 12 runs (125 atoms): 323 to 805 s each on 16 vCPUs (AMD EPYC, Intel Xeon).", "r²SCAN+rVV10 relaxations from both sides of the highest top, in VASP, 5 runs (125 atoms): 876 to 2,041 s each on 16 vCPUs (AMD EPYC).", "single points in r²SCAN+rVV10, in VASP, 10 runs (124 atoms): 218 to 441 s each on 16 vCPUs (AMD EPYC, Intel Xeon).", "r²SCAN+rVV10 vibrations of the gas in the held film, in VASP, 10 runs (125 atoms): 359 to 503 s each on 16 vCPUs (AMD EPYC)."]}